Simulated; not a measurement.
{"formula": "Sr3O2(PO4)", "space_group": "Cmc2_1", "property": "magnetic ground state among collinear orders", "method": {"name": "r²SCAN", "program": "dft", "known_error": "On insulators without a U in our tests, it told rightly whether a magnet has a net moment or is an antiferromagnet in 124 of 135, missed measured ordered moments by 0.4 μB on average, and gave an order to 9 of 22 that really have none. Its competing phases and elements may have used any of our builds. Put on one zero, their energies agreed within 0.13 meV per atom in nine of ten, but about one magnetic run in fifty ended in another state."}, "notes": ["The moments are spins alone, and a site's is that within a sphere whose radius is about 0.4 of its atom's shortest bond.", "A label such as O4 counts that element's sites, in the structure's order.", "Where the moments lie on non-metals, the gap in r²SCAN can be far narrower than a hybrid functional's."], "caution": "Some of these results are doubtful; see the notes after them.", "structure": {"cell": {"a": 9.858, "b": 12.393, "c": 5.258}, "sites": [["Sr", "4a", 0, 0.1047, 0], ["Sr", "8b", 0.1942, 0.3881, 0.0348], ["P", "4a", 0, 0.3037, 0.5776], ["O", "4a", 0, 0.2958, 0.284], ["O", "4a", 0, 0.4223, 0.6714], ["O", "8b", 0.1276, 0.2471, 0.688], ["O", "8b", 0.1633, 0.0084, 0.2691]], "relaxed_in": "r²SCAN", "starting_structure": "a calculated one from the Alexandria database"}, "values": {"magnetic_order": "antiferromagnetic", "kind_of_order_is_decided_in_this_method": true, "net_moment_μB_per_formula_unit": 0.0, "site_moments_μB": {"O4": [0.44, -0.44]}, "list_of_orders": [{"order": "the ground state's order (spins opposed in half of the O4–O4 pairs at 2.67 Å, none at 3.20 Å and all at 6.38 Å)", "energy_meV_per_magnetic_atom": -5.8}, {"order": "spins opposed in half of the O4–O4 pairs at 2.67 Å, all at 3.20 Å and none at 6.38 Å", "energy_meV_per_magnetic_atom": -5.5}, {"order": "spins opposed in half of the O4–O4 pairs at 2.67 Å, none at 3.20 Å and half at 6.38 Å", "energy_meV_per_magnetic_atom": -2.5}, {"order": "spins opposed in half of the O4–O4 pairs at 2.67 Å, none at 3.20 Å and none at 6.38 Å", "energy_meV_per_magnetic_atom": -2.4}, {"order": "parallel spins", "energy_meV_per_magnetic_atom": 0}]}, "ground_state": {"method": "r²SCAN", "program": "dft", "energy_above_hull_meV_per_atom": 101}, "notes_on_the_results": {"notes": ["By their coarse meshes of k-points, the list's energies can be several meV off.", "Spins are opposed in half of the O4–O4 pairs at 2.64 Å and in none at 3.22 Å.", "This is the lowest state found from 16 collinear starts. The list's distances and energies, per magnetic atom, are from rougher runs with fewer k-points, on the structure to which parallel spins first relaxed. With the two compared states relaxed and with the full k-points, this state lies 16.3 meV per magnetic atom below parallel spins. The list leaves out further states, from −2.1 up. The atoms that count as magnetic here are 1/3 of the O.", "Parallel spins gain 7.8 meV per magnetic atom by a distortion that changes the crystal's symmetry, to which an opposed order led, and the comparison allows for that.", "In its magnetic order, a distortion strains the crystal by up to 0.4% and shifts atoms by up to 0.08 Å, which is averaged out in the structure that is given."]}}